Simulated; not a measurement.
{"formula": "BiNiSe", "space_group": "P2_13", "property": "thermal expansion", "method": {"name": "the quasi-harmonic approximation to first order (Grüneisen's relation), by finite displacements in r²SCAN", "program": "The DFT code for the forces and stresses, with our own scripts for the phonons and their sums", "known_error": "In our test of r²SCAN on 24 metals, mostly elements, the mean coefficient near 300 K was typically 10% from the measured one, and nine in ten were within 27%."}, "notes": ["The phonons are frozen waves at one special wavevector, in a supercell of 24 atoms, with the crystal pulled and pushed by up to 0.8%.", "The modes and the stiffness are kept as at 0 K, so above 300 K a real crystal's coefficient usually rises further than these do.", "The full quasi-harmonic approximation, which lets the crystal soften as it swells, is no surer than the first order. Here the full approximation takes each frequency as a straight line in the strain. In our test on seven cubic crystals, a fifth to a third of its rise over the first-order value came from that simplification.", "In our test, a finer set of wavevectors typically moved the Grüneisen parameter of a group of modes by under 0.1, but by up to 0.4, and its mean frequency by up to 6%.", "The listed modes are at the volume of 0 K, and their Grüneisen parameters are for pressure from all sides. A single mode's is less sure than a group's, above all at a low frequency.", "Left out are defects, melting and other changes of phase, and any anharmonicity beyond the modes' shift with strain.", "A mean coefficient is over the directions, and at one temperature unless a range is named. The bulk moduli are Reuss's bound. Those at 0 and 300 K are the static lattice's at those temperatures' volumes, so they have only the softening that comes from swelling. The modes are grouped by frequency, and their Grüneisen parameters are weighted by heat capacity. Those, the thermal pressures and any compliances are at the volume of 0 K with zero-point motion, and the mean coefficient is the thermal pressure over three times the modulus there.", "The vibrations are calculated without spin–orbit coupling, which can shift them with such heavy atoms."], "structure": {"cell": {"a": 6.219}, "sites": [["Bi", "4a", 0.1149, 0.1149, 0.1149], ["Ni", "4a", 0.7676, 0.7676, 0.7676], ["Se", "4a", 0.3746, 0.3746, 0.3746]], "relaxed_in": "r²SCAN", "starting_structure": "a calculated one from the Materials Project"}, "values": {"mean_linear_expansion_at_300_K_1e-6_per_K": 12.3, "mean_linear_expansion_by_temperature_1e-6_per_K": {"100 K": 8.9, "200 K": 11.7, "300 K": 12.3, "400 K": 12.6, "500 K": 12.8, "700 K": 13.0, "1000 K": 13.2, "1300 K": 13.3}, "mean_linear_expansion_from_300_to_1000_K_1e-6_per_K": 12.9, "fully_quasi_harmonic_expansion_at_300_K_1e-6_per_K": 13.2, "electrons_part_of_expansion_1e-6_per_K": 0.1, "mean_gruneisen_parameter_at_300_K": 1.62, "mean_frequency_by_third_of_the_modes_cm-1": {"lowest": 71, "middle": 143, "highest": 185}, "gruneisen_parameter_by_third_of_the_modes": {"lowest": 1.2, "middle": 1.4, "highest": 2.3}, "part_of_mean_expansion_by_third_of_the_modes_1e-6_per_K": {"lowest": 3.1, "middle": 3.6, "highest": 5.5}, "thermal_pressure_at_300_K_MPa_per_K": 3.3, "zero_point_swelling_percent_of_volume": 0.4, "volume_at_300_K_Å3_per_atom": 20.29, "density_at_300_K_g_per_cm3": 9.46, "static_bulk_modulus_GPa": 89, "bulk_modulus_at_0_K_GPa": 88, "bulk_modulus_at_300_K_GPa": 85, "heat_capacity_at_constant_pressure_at_300_K_J_per_K_mol_atoms": 24.8, "specific_heat_at_300_K_J_per_g_K": 0.215, "electrons_part_of_heat_capacity_J_per_K_mol_atoms": 0.3, "calculated_wavevectors": [{"at": "X", "modes_as_cm-1_and_gruneisen_parameter": [[48, 1.1], [48, 1.1], [50, 1.1], [50, 1.1], [75, 0.9], [75, 0.9], [79, 1.3], [79, 1.3], [85, 1.7], [85, 1.7], [91, 1.1], [91, 1.1], [119, 1.4], [119, 1.4], [124, 1.7], [124, 1.7], [128, 1.6], [128, 1.6], [156, 1.6], [156, 1.6], [160, 1.1], [160, 1.1], [171, 1.26], [171, 1.26], [174, 2.24], [174, 2.24], [178, 2.35], [178, 2.35], [184, 2.25], [184, 2.25], [185, 2.52], [185, 2.52], [191, 2.2], [191, 2.2], [195, 2.06], [195, 2.06]]}]}, "ground_state": {"method": "r²SCAN", "program": "dft", "energy_above_hull_meV_per_atom": 15, "magnetic_order": "none"}, "notes_on_the_results": {"notes": ["The wavevectors were chosen by the learned potentials PET-OMAD and PET-MAD, which give 11.5 and 11.2 × 10⁻⁶/K for the mean coefficient at 300 K, on structures that the potentials relaxed and DFT didn't. In our tests such a set typically missed a denser one's mean coefficient by 1%, and one time in ten by 4%.", "No mode at these wavevectors has a negative Grüneisen parameter.", "In DFT the crystal has no imaginary mode at the wavevectors that were calculated for these numbers, near the volume that zero-point motion gives it. The electrons are smeared by 0.25 eV, which can hide an instability that comes from states near the Fermi level. The crystal is stable throughout the zone in the learned potentials PET-OMAD, PET-MAD and PET-OMat, on structures that the potentials relaxed and DFT didn't.", "A separate calculation of its harmonic spectrum, by frozen waves, found no imaginary mode at its own wavevectors."]}, "run_times": {"this_property": ["The learned potential PET-OMAD, relaxation, and quasi-harmonic phonons in supercells (12-atom unit cell): 52 s on 4 vCPUs (Intel Xeon).", "The learned potential PET-MAD, relaxation, and quasi-harmonic phonons in supercells (12-atom unit cell): 71 s on 4 vCPUs (Intel Xeon).", "The learned potential PET-OMat, relaxation, and quasi-harmonic phonons in supercells (12-atom unit cell): 56 s on 4 vCPUs (Intel Xeon).", "r²SCAN single point, 12 runs (12 atoms, 250 k-points): 20 to 53 s each on 4 vCPUs (Intel Xeon), summing to 7.3 min.", "r²SCAN single point, 18 runs (24 atoms, 64 k-points): 19 to 78 s each on 16 vCPUs, summing to 12 min.", "Together these used 3.8 vCPU-hours."]}}